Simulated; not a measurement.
{"formula": "BaCuZnSn2", "space_group": "I-4m2", "property": "plasma frequency and Fermi velocity", "method": {"name": "r²SCAN", "program": "The DFT code and BoltzTraP2 26.3.1", "known_error": "In our tests on 28 metals, its plasma frequencies missed the measured ones by 13% in the median and were mostly too high, most of all in the magnets Fe and FeSn, at 1.7 and 2.6 times the measured."}, "notes": ["BoltzTraP2 interpolated the bands from 387 irreducible k-points. The sums over the Fermi surface are at 300 K, without spin–orbit coupling. The plasma frequency is Drude's, unscreened. All electrons are taken to have one mean free path λ, which isn't calculated. Correlations that make electrons heavier are left out."], "structure": {"cell": {"a": 4.672, "c": 11.349}, "sites": [["Ba", "2a", 0, 0, 0], ["Cu", "2c", 0, 0.5, 0.25], ["Zn", "2d", 0, 0.5, 0.75], ["Sn", "4e", 0, 0, 0.3695]], "relaxed_in": "r²SCAN", "starting_structure": "a calculated one from the Alexandria database"}, "values": {"plasma_frequency_eV": 4.48, "rms_fermi_velocity_1e5_m_per_s": 7.33, "resistivity_times_mean_free_path_1e-16_ohm_m2": 18.9, "lowest_plasma_frequency_eV": 4.02, "highest_plasma_frequency_eV": 4.69, "resistivity_times_mean_free_path_along_best_axis_1e-16_ohm_m2": 17.9, "resistivity_times_mean_free_path_along_worst_axis_1e-16_ohm_m2": 21.5}, "ground_state": {"method": "r²SCAN", "program": "dft", "energy_above_hull_meV_per_atom": 60, "magnetic_order": "none"}, "notes_on_the_results": {"notes": ["The plasma frequency is 4.69 eV in the ab plane and 4.02 along c, with a root mean square of 4.48. On their own k-mesh, these sums have 0.35 states per eV and atom at the Fermi level.", "The resistivity times λ is 17.9 × 10⁻¹⁶ Ω m² in the ab plane and 21.5 along c, with a harmonic mean of 18.9."]}, "run_times": {"this_property": ["r²SCAN single point with band energies, 4 runs (5 atoms, 400 k-points): from 18 s (bands at 65 k-points) to 33 s (bands at 320 k-points) on 4 vCPUs (AMD EPYC), summing to 1.8 min.", "r²SCAN single point with band energies (5 atoms, 400 k-points, bands at 387 k-points): 10 s on 16 vCPUs (AMD EPYC).", "BoltzTraP2, band interpolation and Boltzmann transport, 3 runs (5 atoms, 3 bands): from 7 s (65 irreducible k-points) to 8 s (387 irreducible k-points) on 4 vCPUs (AMD EPYC), summing to 22 s.", "Together these used 11 vCPU-minutes."]}}